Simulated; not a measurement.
{"formula": "Sr2Rh3Si", "space_group": "R-3m", "property": "plasma frequency and Fermi velocity", "method": {"name": "r²SCAN", "program": "The DFT code and BoltzTraP2 26.3.1", "known_error": "In our tests on 28 metals, its plasma frequencies missed the measured ones by 13% in the median and were mostly too high, most of all in the magnets Fe and FeSn, at 1.7 and 2.6 times the measured."}, "notes": ["BoltzTraP2 interpolated the bands from 231 irreducible k-points. The sums over the Fermi surface are at 300 K, without spin–orbit coupling. The plasma frequency is Drude's, unscreened. All electrons are taken to have one mean free path λ, which isn't calculated. Correlations that make electrons heavier are left out."], "values": {"plasma_frequency_eV": 4.18, "rms_fermi_velocity_1e5_m_per_s": 5.17, "resistivity_times_mean_free_path_1e-16_ohm_m2": 16.0, "lowest_plasma_frequency_eV": 3.84, "highest_plasma_frequency_eV": 4.79, "resistivity_times_mean_free_path_along_best_axis_1e-16_ohm_m2": 12.0, "resistivity_times_mean_free_path_along_worst_axis_1e-16_ohm_m2": 19.3}, "structure": {"cell": {"a": 5.676, "c": 11.938}, "sites": [["Sr", "6c", 0, 0, 0.3721], ["Rh", "9d", 0.5, 0, 0.5], ["Si", "3a", 0, 0, 0]], "relaxed_in": "r²SCAN", "starting_structure": "a calculated one from the Alexandria database"}, "ground_state": {"method": "r²SCAN", "program": "dft", "energy_above_hull_meV_per_atom": 50, "magnetic_order": "none"}, "notes_on_the_results": {"notes": ["The plasma frequency is 3.84 eV in the ab plane and 4.79 along c, with a root mean square of 4.18. On their own k-mesh, these sums have 0.46 states per eV and atom at the Fermi level.", "The resistivity times λ is 19.3 × 10⁻¹⁶ Ω m² in the ab plane and 12.0 along c, with a harmonic mean of 16.0."]}, "run_times": {"this_property": ["r²SCAN single point with band energies, 2 runs (6 atoms, 500 k-points): 6 s (bands at 77 k-points) and 10 s (bands at 231 k-points) on 4 vCPUs (AMD EPYC).", "r²SCAN single point with band energies (6 atoms, 500 k-points, bands at 320 k-points): 5 s on 16 vCPUs (AMD EPYC).", "BoltzTraP2, band interpolation and Boltzmann transport, 2 runs (6 atoms, 3 bands): 4 s (77 irreducible k-points) and 4 s (231 irreducible k-points) on 4 vCPUs (AMD EPYC).", "Together these used 2.9 vCPU-minutes."]}}